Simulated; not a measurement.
{"title": "Ca dissolved in AuAl₂", "series": ["Ca in intermetallic compounds, on a host atom's site", "Guests in AuAl₂, on the Al site", "Guests in AuAl₂, on the Au site"], "method": "Plane-wave PAW DFT in our DFT code, in a neutral periodic cell of the ideal crystal, of fixed size, at 0 K, with no zero-point energy or spin–orbit coupling. The learned potential PET-MAD-S 1.6 proposed starting structures, and gives none of the values. r²SCAN relaxed them with quicker settings: a 2×2×2 k-mesh, a smearing of 0.2 eV, coarser grids, larger cores for a host's late metals, and plane waves that fade out around 390 eV. r²SCAN's energies are single points at those structures, on a 6×6×6 mesh (interpolated from a coarser one) with that cutoff at 450 eV and a search for lower electronic and magnetic states, and are extrapolated from a smearing of 0.1 eV to none. PBEsol, RPBE and optB86b-vdW gave single points on the coarse mesh, with spin only where r²SCAN has moments and with those structures stretched to each one's own lattice, and take r²SCAN's correction for the mesh.", "definitions": "A solution energy is that of putting one guest atom in the crystal, and is positive where that costs energy. The guest comes from face-centred cubic Ca. A removed host atom goes to a reservoir at either of two limits. Each is where the host meets that pure element (face-centred cubic Au; face-centred cubic Al) or, if that comes first, where the other element's vacancies cost nothing. Each method has its own limits, which are named as in r²SCAN. These are outer bounds, which ignore antisites, the host's other compounds and any that the guest would form. A relaxation volume is by how much the defect would swell a free crystal, from the cell's pressure. The strain energy is roughly what that swelling would take off the solution energy, and hasn't been taken off. A route's highest saddle includes the making of any vacancy, and so is its activation energy in equilibrium, along its easiest direction. Routes and sites that aren't listed aren't compared, and may be lower.", "known_errors": "These solution energies haven't been checked against measurements. In compounds, activation energies were on average 51% off the measured ones, and 9 of 10 were too high. That misses our mark for the values. In tests, a final mesh 1.6 times as dense moved 9 solution energies by 0.03 eV on average (0.9% of their size, and 0.06 eV at most). Cells of twice the size moved 15 solution energies by 0.05 eV on average (1.4% of their size, and 0.19 eV at most). VASP in our DFT code's place moved 9 solution energies by 0.01 eV on average (0.3% of their size, and 0.03 eV at most).", "doubts": ["Some of these results are doubtful; see the notes after them."], "host": {"name": "AuAl₂", "structure": "fluorite", "space_group": "Fm-3m (225)", "r²SCAN lattice constants, Å": [6.012, 6.012, 6.012], "r²SCAN bulk modulus, GPa": 118, "supercell": "96 sites, at least 12.02 Å from their images", "formation energy, eV per atom": {"r²SCAN": -0.48, "PBEsol": -0.45, "RPBE": -0.42, "optB86b-vdW": -0.44}, "r²SCAN mean Bader charges, e": {"Au": -3.81, "Al": 1.9}, "r²SCAN chemical potentials, in eV from the pure elements'": {"Au-rich": {"Au": 0.0, "Al": -0.73}, "Al-rich": {"Au": -1.45, "Al": 0.0}}}, "sites": {"on the Au site": {"solution energy, eV": {"against pure Au": {"r²SCAN": 3.61, "PBEsol": 3.38, "RPBE": 3.36, "optB86b-vdW": 3.3}, "Au-rich": {"r²SCAN": 3.61, "PBEsol": 3.38, "RPBE": 3.36, "optB86b-vdW": 3.3}, "Al-rich": {"r²SCAN": 2.16, "PBEsol": 2.02, "RPBE": 2.11, "optB86b-vdW": 1.98}}, "agreement": "r²SCAN, PBEsol, RPBE and optB86b-vdW put its value against pure Au from 3.30 to 3.61 eV, a spread of 9% of r²SCAN's value.", "in r²SCAN": {"guest's nearest atoms' distances, Å": {"Al": [2.91, 2.91, 2.91, 3.18, 3.43, 3.43, 3.43, 3.57, 3.57, 3.57], "Au": [3.01, 3.01, 3.01]}, "guest's Bader charge, e": 1.32, "guest's Bader volume, Å³": 13.6, "guest's moment, μB": 0.0, "relaxation volume, Å³": 8.9, "those distances in the perfect crystal, Å": {"Al": [2.6, 2.6, 2.6, 2.6, 2.6, 2.6, 2.6, 2.6]}, "guest's distance from the site, Å": 1.77, "largest move of a host atom, Å": 2.34, "strain energy of the fixed cell, eV": 0.02, "atoms around the guest (x y z from it, Å)": "Al -0.58 2.79 -0.57; Al 2.79 -0.58 -0.58; Al -0.58 -0.58 2.79; Au 1.05 -2.00 -2.00; Au -2.00 -2.00 1.05; Au -2.00 1.05 -2.00; Al -1.84 -1.83 -1.84; Al 2.40 2.40 -0.45; Al 2.40 -0.45 2.40; Al -0.46 2.40 2.40"}}, "on the Al site": {"solution energy, eV": {"against pure Al": {"r²SCAN": 0.81, "PBEsol": 0.76, "RPBE": 0.71, "optB86b-vdW": 0.59}, "Au-rich": {"r²SCAN": 0.09, "PBEsol": 0.08, "RPBE": 0.08, "optB86b-vdW": -0.07}, "Al-rich": {"r²SCAN": 0.81, "PBEsol": 0.76, "RPBE": 0.71, "optB86b-vdW": 0.59}}, "agreement": "r²SCAN, PBEsol, RPBE and optB86b-vdW put its value against pure Al from 0.59 to 0.81 eV, a spread of 27% of r²SCAN's value.", "in r²SCAN": {"guest's nearest atoms' distances, Å": {"Au": [2.76, 2.76, 2.76, 2.76], "Al": [3.1, 3.1, 3.1, 3.1, 3.1, 3.11]}, "guest's Bader charge, e": 1.32, "guest's Bader volume, Å³": 12.5, "guest's moment, μB": 0.0, "relaxation volume, Å³": 16.0, "those distances in the perfect crystal, Å": {"Au": [2.6, 2.6, 2.6, 2.6], "Al": [3.01, 3.01, 3.01, 3.01, 3.01, 3.01]}, "guest's distance from the site, Å": 0.0, "largest move of a host atom, Å": 0.16, "strain energy of the fixed cell, eV": 0.05, "atoms around the guest (x y z from it, Å)": "Au -1.59 -1.59 1.60; Au 1.60 1.60 1.59; Au -1.59 1.60 -1.60; Au 1.60 -1.59 -1.60; Al 0.00 -3.10 0.00; Al -3.10 0.00 0.00; Al 0.00 0.00 -3.10; Al 0.00 0.00 3.10; Al 3.10 0.00 0.00; Al 0.00 3.11 0.00"}}}, "compared": {"Au-rich": {"lowest of these sites": {"r²SCAN": "Al site", "PBEsol": "Al site", "RPBE": "Al site", "optB86b-vdW": "Al site"}, "each route's highest saddle over the guest on its lowest site, eV": {"by Al vacancies": {"r²SCAN": 1.66, "PBEsol": 1.7, "RPBE": 1.29, "optB86b-vdW": 1.53}}}, "Al-rich": {"lowest of these sites": {"r²SCAN": "Al site", "PBEsol": "Al site", "RPBE": "Al site", "optB86b-vdW": "Al site"}, "each route's highest saddle over the guest on its lowest site, eV": {"by Al vacancies": {"r²SCAN": 2.38, "PBEsol": 2.38, "RPBE": 1.92, "optB86b-vdW": 2.19}}}}, "notes_on_the_results": {"doubts": ["In r²SCAN the guest and a vacancy on the Al sites still attract by 0.30 eV when 5.21 Å apart. If that comes from the cell's size, that site's solution, binding and activation energies are off by up to as much.", "The route by Al vacancies has doubts, which its own record lists."]}, "run_times": ["r²SCAN relaxation of the perfect supercell, in our DFT code (96 atoms): 43 s on 16 vCPUs (AMD EPYC).", "r²SCAN single points at the full cutoff, on the fine mesh with a search for lower electronic states, and on the coarse mesh, in our DFT code, 3 runs (96 atoms): 25 to 40 s each on one H100.", "single points in PBEsol, RPBE, optB86b-vdW, in our DFT code, 3 runs (96 atoms): 9 to 16 s each on one H100.", "relaxations of a reference crystal or molecule in each functional, in our DFT code, 8 runs (1 to 4 atoms): 5 to 19 s each on 8 vCPUs (AMD EPYC, Intel Xeon, Intel Xeon 6975P-C).", "a search for single sites' forms with the learned potential PET-MAD-S 1.6, which only proposes structures, 2 runs (96 atoms): 52 to 134 s each on 4 vCPUs (AMD EPYC).", "r²SCAN relaxations of one site, in our DFT code, 2 runs (96 atoms): 45 to 177 s each on 8 vCPUs (AMD EPYC 9755)."]}